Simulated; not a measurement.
{"property": "adsorption energy", "adsorbate": "aniline", "adsorbate_name": "aniline", "adsorbate_formula": "C6H7N", "surface": "bare Cu(100)", "series": ["Adsorption of aniline on bare Cu, changing the face"], "definition": "The energy of the slab with one adsorbate, less those of the relaxed clean slab and the free adsorbate, so that a negative one means binding. It has no zero-point, thermal or spin–orbit term.", "method": "Plane-wave PAW DFT, with a dipole correction and Gaussian smearing of 0.2 eV, extrapolated to none. r²SCAN+rVV10 relaxed the slabs at a cutoff of 570 eV with a shifted 2×2 mesh, and their energies are single points with a shifted 4×4 mesh. rev-vdW-DF2 and vdW-DF2 each relaxed the lowest structure and its references again, with no search of its own (so a looser form may be lower in it) and with the slab scaled to its own lattice, at 510 eV (570 for vdW-DF2). The free adsorbate is in a box, at Γ with 0.01 eV of smearing, relaxed from a conformer that the learned potential OrbMol chose. The DFT code's cutoffs are the middle of a smooth edge, and its single points have its search for lower electronic states. The slab's runs have no spin.", "slab": "The slab was cut from the bulk crystal, with 4 atomic layers. The lowest 2 are held at the bulk's places. Its cell has 64 Cu, and one adsorbate on one side, which is 0.99 per nm².", "search": "The learned potential PET-MAD with D3 and another learned potential proposed poses from 240 starts and 64 further moves. DFT took a few steps in 10 trials, and went on to relax 4. The search was for the whole molecule, and didn't look for its reactions, whose products may lie much lower. Starts were put in contact, so a barrier may lie between the gas and a structure here.", "known_errors": "Against 16 measured energies of NH₃ and small organic molecules on Cu, Ag, Au and Pt, r²SCAN+rVV10 failed our check. It missed them by 0.22 eV on average (31% of their mean), always binding too strongly, and changes between like cases by 0.22 eV (42%). The other methods' errors in the energies were 11% in rev-vdW-DF2, 34% in vdW-DF2 and 55% in RPBE (4 cases). Against the RPA on its own structures, on Cu, Ru, Mo and TiN, r²SCAN+rVV10 bound molecules more strongly by 0.42 eV on average (44%, in 38 cases), and atoms and radicals by 0.45 eV (12%, in 17). rev-vdW-DF2 did so by 21% and 13%. In 70 random cases, two searches that were at least as thorough as this one differed by over 0.05 eV in five (by up to 1.2 eV, or about 50%), and in a sixth only one of them found a minimum with the molecule whole. So a lower structure is missed in a few per cent or more. In 25 cases, 1.3 to 2 times the area moved the energy by 0.02 eV on average (1%), and 0.19 at most. On ten metallic faces two more held layers moved CO's and O's energies by 0.06 eV on average (2%), and by 0.13 at most.", "adsorption_energy_eV": {"r²SCAN+rVV10": -1.42, "rev-vdW-DF2": -1.03, "vdW-DF2": -0.74}, "agreement": "The 3 functionals agree on the sign. They span 0.68 eV, or 48% of r²SCAN+rVV10's value.", "log10_of_the_desorption_rate_per_s": {"about": "Only an estimate, which takes the binding energy for the barrier. Its prefactor of 1e16 per second is assumed, and could be off by two or three powers of ten. Each 0.1 eV of error in the energy is about another, and r²SCAN+rVV10 mostly binds too strongly, so the true rate is probably higher, and may lie outside the range. A reaction may come first.", "150 °C": {"r²SCAN+rVV10": -1, "range_over_the_functionals": [-1, 7]}, "300 °C": {"r²SCAN+rVV10": 4, "range_over_the_functionals": [4, 9]}}, "in_r²SCAN+rVV10": {"geometry": {"about": "A bond here is a distance within 0.4 Å of the sum of two covalent radii, or 0.3 Å with H.", "binding": "6 of its C are each bonded to 1 Cu of the surface; its N is bonded to 1 Cu of the surface.", "bonds_to_the_surface": {"adsorbate C (which had bonds to 2 C and 1 H) to surface Cu": {"ang": [2.18, 2.24, 2.31, 2.44, 2.45], "bond_index_ICOBI": [0.15, 0.12, 0.13, 0.09, 0.08]}, "adsorbate N (which had bonds to 1 C and 2 H) to surface Cu": {"ang": [2.23], "bond_index_ICOBI": [0.13]}, "adsorbate C (which had bonds to 2 C and 1 N) to surface Cu": {"ang": [2.44], "bond_index_ICOBI": [0.06]}}, "height_of_its_lowest_C_over_the_outermost_Cu_ang": 2.2, "its_most_changed_bonds_free_and_adsorbed_ang": {"C–C": [[1.386, 1.425], [1.386, 1.418], [1.399, 1.421], [1.39, 1.408]], "C–N": [[1.39, 1.408]]}, "largest_move_in_the_slab_but_for_H_ang": {"Cu": 0.11}, "shortest_distance_to_its_periodic_images_ang": 4.47}, "parts_of_the_energy_eV": {"straining_the_slab": 0.12, "straining_the_adsorbate": 0.25, "between_its_periodic_images_without_the_slab": 0.0, "joining_the_two_in_those_shapes": -1.79}, "rVV10's_term_within_the_whole_eV": -0.68, "bader_charges_e": {"net_on_the_adsorbate's_atoms": -0.16, "at_its_closest_bonds_before_and_after": {"adsorbate N (which had bonds to 1 C and 2 H)": [-1.15, -1.15], "adsorbate C (which had bonds to 2 C and 1 N)": [0.42, 0.34], "adsorbate C (which had bonds to 2 C and 1 H)": [-0.02, -0.1], "surface Cu": [-0.02, 0.12]}}, "dipole_of_the_free_adsorbate_debye": 1.7, "work_function_clean_and_covered_eV": [4.66, 3.25], "d_band_centre_of_the_clean_site_from_the_fermi_level_eV": {"Cu": -2.5}, "other_relaxed_structures": [{"binding": "5 of its C are each bonded to 1 Cu of the surface.", "closest_bonds": ["adsorbate C (which had bonds to 2 C and 1 H) to surface Cu, 2.18 Å", "adsorbate C (which had bonds to 2 C and 1 H) to surface Cu, 2.25 Å"], "energy_from_the_same_zero_eV": -1.42}], "structure": {"about": "In Å, from the slab's nearest atom, with z along the outward normal.", "cell_ang": [[10.07, 0.0, 0.0], [0.0, 10.07, 0.0], [0.0, 0.0, 26.0]], "adsorbate": ["N 2.27 -1.87 2.13", "C 1.85 -0.53 2.14", "C 0.46 -0.24 2.12", "C 0.04 1.12 2.18", "C 0.98 2.16 2.20", "C 2.36 1.87 2.17", "C 2.79 0.51 2.14", "H 3.19 -2.02 2.53", "H 1.60 -2.52 2.51", "H -0.25 -1.03 2.34", "H -1.01 1.34 2.35", "H 0.66 3.18 2.39", "H 3.09 2.64 2.38", "H 3.84 0.28 2.30"], "nearest_atoms_of_the_slab": ["Cu 0.00 0.00 0.00", "Cu 2.57 -2.50 0.01", "Cu 2.67 0.09 -0.06", "Cu 2.59 2.60 -0.01", "Cu 0.05 2.57 -0.01", "Cu 5.14 0.04 -0.13", "Cu 0.00 -2.52 -0.14", "Cu -2.48 2.56 -0.10", "Cu -2.49 0.03 -0.12", "Cu 0.05 5.08 -0.10", "Cu 5.11 2.57 -0.12", "Cu 5.10 -2.47 -0.10", "Cu 2.57 5.08 -0.09", "Cu -2.48 -2.48 -0.10"]}}, "as_the_other_functionals_relaxed_it": {"rev-vdW-DF2": {"lattice_longer_by_percent": 1.3, "binding": "Its N is bonded to 1 Cu of the surface.", "bond_from_its_N_to_Cu_ang": 2.21}, "vdW-DF2": {"lattice_longer_by_percent": 5.4, "binding": "Its N is bonded to 1 Cu of the surface.", "bond_from_its_N_to_Cu_ang": 2.31}}, "orbital_levels_from_the_vacuum_eV": {"about": "An empty level within 1.2 eV of the vacuum is left out.", "r²SCAN+rVV10": {"free_adsorbate": {"highest_filled": -5.13}}}, "runs_below": "They are those on the slab with its adsorbate, and any that ran out of memory. The references' had like inputs, and are left out with their warnings. The first steps were stopped after six on purpose, which the DFT code can call a failure.", "run_times": ["relaxations with a learned potential, and not DFT (78 atoms): 28 s on one shared H100.", "search for poses with the learned potential PET-MAD-S 1.6.0 and D3 (78 atoms): 1,497 s on 16 vCPUs (AMD EPYC).", "r²SCAN+rVV10 first steps from several poses in the DFT code, 3 runs (78 atoms): 527 to 1,639 s each on 8 vCPUs (AMD EPYC, Intel Xeon).", "r²SCAN+rVV10 relaxation, 4 runs (78 atoms): 247 to 650 s each on 8 vCPUs (AMD EPYC, Intel Xeon).", "r²SCAN+rVV10 single point, 3 runs (78 atoms): 242 to 603 s each on 16 vCPUs (AMD EPYC).", "rev-vdW-DF2 relaxation (78 atoms): 671 s on 8 vCPUs (AMD EPYC).", "rev-vdW-DF2 single point (78 atoms): 74 s on 16 vCPUs (AMD EPYC).", "vdW-DF2 relaxation (78 atoms): 1,529 s on 8 vCPUs (AMD EPYC).", "vdW-DF2 single point (78 atoms): 98 s on 16 vCPUs (AMD EPYC)."]}